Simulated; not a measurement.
{"formula": "RbNpSbO6", "space_group": "Imma", "property": "Mössbauer parameters", "of": {"nucleus": "121Sb"}, "method": {"name": "r²SCAN", "program": "dft", "known_error": "In our tests its isomer shifts missed 16 measured ones by 0.5 mm/s on average, and its quadrupole couplings missed 83 measured ones of various elements, three of them Sb's, by 10% in the median."}, "notes": ["The parameters are for atoms at rest. Velocities are for the γ ray of 37.13 keV. They are calculated without the U, on the structure and in the magnetic order that r²SCAN+U gave. The coupling is eQVzz, for the ground level's tabulated quadrupole moment Q of −543 mb (Stone, IAEA, INDC(NDS)-0833, 2021).", "The hyperfine field rests on the calculated magnetic order, leaves out its orbital and dipolar parts, and isn't given as a value. At Sb in Pd₂MnSb it was 15% too large (Phys. Rev. C 13, OSTI 7362589).", "The isomer shift is against InSb, from the density at the nucleus by a straight line that is fitted to the measured shifts of 16 sites. In our tests that line put InSb itself at +0.47 mm/s, and not at zero. How well it ranks similar crystals hasn't been tested.", "Spin–orbit coupling is left out, which can move the gradients at and beside Np and Sb. In our tests it moved some heavy elements' by next to nothing, and Bi's in Bi₂Se₃ by over half.", "The gradients are those of the magnetic state, whose order, uneven filling of the orbitals or slight distortion can give a site a gradient or an asymmetry that the structure's symmetry forbids.", "The remaining notes are on the crystal's structure and ground state.", "The ground state's moments on neptunium are the spins alone, without the orbital moments that spin–orbit coupling brings. The real moments on neptunium, and their order, may be quite different, or they may vanish.", "With spin–orbit coupling a gap in r²SCAN+U is usually too narrow, so it needn't be nearer the real one than the gap without.", "r²SCAN+U can choose the wrong magnetic order, or give one to a crystal that really has none."], "caution": "The crystal's structure or ground state is in some doubt; see the notes after the results.", "structure": {"cell": {"a": 7.287, "b": 7.807, "c": 10.688}, "sites": [["Rb", "4e", 0, 0.25, 0.6001], ["Np", "4a", 0, 0, 0], ["Sb", "4c", 0.25, 0.25, 0.25], ["O", "4e", 0, 0.25, 0.3165], ["O", "4e", 0, 0.25, 0.9297], ["O", "16j", 0.1982, 0.0678, 0.1248]], "relaxed_in": "r²SCAN+U (U = 1 eV on Np)", "starting_structure": "a calculated one from the Alexandria database"}, "values": {"sites": {"Sb": {"isomer_shift_mm_per_s": 8.38, "quadrupole_coupling_mm_per_s": 2.53, "Vzz_1e21_V_per_m2": -5.76, "asymmetry": 0.04, "Vzz_axis": "towards a neighbouring O", "contact_hyperfine_field_T": null}}}, "ground_state": {"method": "r²SCAN+U", "program": "dft", "energy_above_hull_meV_per_atom": 0, "magnetic_order": "antiferromagnetic"}, "notes_on_the_results": {"notes": ["At Sb the calculation gives a contact hyperfine field of zero.", "By Löwdin's projections, Sb's valence shell holds 0.97 s and 1.74 p electrons, of which the p orbital along the axis of Vzz holds 0.58 electrons, and the two across it 0.58 each on average. These counts move charge from anions to cations, so they compare only between sites with like neighbours, and to about 0.03 electron. In our tests an imbalance of under 0.2 electron followed the gradient poorly. In a few test crystals an s electron was worth about −19 mm/s of shift, and a p electron +1.", "The remaining notes are on the crystal's structure and ground state.", "The electrons with a U may settle in several states, and this is the lowest that a search found in this cell."]}, "run_times": {"this_property": ["r²SCAN single point (18 atoms, 45 k-points, spin-polarised): 80 s on 4 vCPUs (Intel Xeon).", "r²SCAN single point, 2 runs (18 atoms, 5×5×5 k-mesh, spin-polarised): 17 to 45 s each on 16 vCPUs.", "r²SCAN single point with electric field gradients (18 atoms, 5×5×5 k-mesh, spin-polarised): 34 s on 16 vCPUs (Intel Xeon).", "Together these used 31 vCPU-minutes."]}}